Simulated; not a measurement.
{"formula": "PtTiS4", "space_group": "P2/m", "property": "spin–orbit splittings at the band edges", "method": {"name": "r²SCAN with spin–orbit coupling", "program": "dft", "known_error": "In our tests on 11 semiconductors with no atom heavier than tellurium, r²SCAN's split-off energies were typically 5% under the measured ones (in Carrier and Wei, arXiv:cond-mat/0403409), while its gaps are usually too narrow, and its spin splittings have had only one test against measurement (Sakano et al., arXiv:1205.3005)."}, "notes": ["The bands, and so the gap, were made self-consistent with spin–orbit coupling, with no atom moved.", "The crystal has an inversion, which with time reversal keeps every level twofold, so no band's spins are split.", "Coordinates of k are in the reciprocal axes of the conventional cell."], "caution": "The crystal's structure or ground state is in some doubt; see the notes after the results.", "values": {"r²SCAN_gap_without_the_coupling_eV": 0.67, "r²SCAN_gap_with_the_coupling_eV": 0.68, "valence_top_at": "Γ", "conduction_bottom_at": "zone-boundary point k = (0.5, 0.5, 0)", "valence_split_off_energy_eV": 0.16, "valence_spin_splitting_meV": 0, "valence_spin_splitting_coefficient_α_eV_Å": 0, "conduction_spin_splitting_meV": 0, "conduction_spin_splitting_coefficient_α_eV_Å": 0}, "structure": {"cell": {"a": 5.841, "b": 3.485, "c": 5.697, "beta": 91.35}, "sites": [["Pt", "1a", 0, 0, 0], ["Ti", "1e", 0.5, 0.5, 0], ["S", "2m", 0.3298, 0, 0.7525], ["S", "2n", 0.1619, 0.5, 0.2392]], "relaxed_in": "r²SCAN+rVV10", "starting_structure": "a calculated one from the Alexandria database"}, "ground_state": {"method": "r²SCAN+rVV10", "program": "dft", "energy_above_hull_meV_per_atom": 79, "magnetic_order": "none"}, "notes_on_the_results": {"notes": ["Without the coupling, the valence edge at Γ has three levels within 248 meV. With it, the second pair of levels there lies 169 meV lower than the first, and the third 313 meV lower. That fits one threefold level which the crystal field has split, with a split-off energy of 160 meV, though the levels' orbitals weren't examined.", "Without the coupling, the conduction edge isn't a threefold level that lies clear of the other bands, so it gets no split-off energy.", "The remaining notes are on the crystal's structure and ground state.", "At its size, the gap in r²SCAN+rVV10 is typically 20 to 40% too narrow, by our tests, and can be under half the real one."]}, "run_times": {"this_property": ["r²SCAN single point, 2 runs (6 atoms): 7 s (72 k-points) and 10 s (320 k-points) on 4 vCPUs (AMD EPYC).", "r²SCAN single point with band energies (6 atoms, 192 k-points, bands at 312 k-points): 7 s on 16 vCPUs (AMD EPYC).", "r²SCAN single point with band energies, 2 runs (6 atoms, 192 k-points): 11 s (bands at 25 k-points) and 12 s (bands at 45 k-points) on 4 vCPUs (AMD EPYC).", "r²SCAN+SOC single point with band energies (6 atoms, 128 k-points, with a search for the band edges over many further k-points): 7 s on 16 vCPUs (AMD EPYC).", "Together these used 6.4 vCPU-minutes."]}}